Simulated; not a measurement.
{"material": "amorphous SiO₂/largely crystalline HfO₂ with an oxide layer of 75% Al and 25% Sc", "family": "dipole layers between amorphous silica and largely crystalline hafnia", "design": {"dopant": "Sc", "codopant": "Al", "share": 75}, "added_cations_1e14_per_cm2": {"Al": 5.44, "Sc": 1.81}, "method": "Learned potentials made this structure. NEP89 quenched the two films, and PET-MAD relaxed them, and then, with every mass set to 25 u, melted the middle of the stack at 5000 K, held it at 3200 K for 4.5 ps, cooled it to 1400 K in 9 ps and then to 100 K, and relaxed it. r²SCAN at 500 eV (PAW, Γ point, dipole correction) then relaxed it for up to 12 steps, towards 0.12 eV/Å. Atoms tagged 0 stayed where the potentials put them, and those tagged 2 moved as one body. The undoped stacks' and crystalline oxides' values were calculated beforehand in the DFT code, with the same PAW files. A threshold shift is the vacuum step of a blank, which is the same stack with a layer of HfO₂, less this stack's.", "check_against_measurements": "This method missed its check: for six elements, differences between mean shifts were 0.32 V off, where 0.25 was allowed and predicting no change gives 0.44. That supports a large change's direction, and not its size. The other quantities are unchecked. Measured with Al alone, in other stacks: +40 mV for each 10¹⁴/cm² (Suarez-Segovia et al., IEEE Electron Device Letters), and +0.12 V for 0.56 nm of its oxide (Zheng et al., IEEE Transactions on Electron Devices, 2022). Measured with Sc alone, in other stacks: −0.05 V for a whole film of its oxide, with fixed charge taken out (Adachi et al., ECS Transactions 11(4), 157, 2007).", "limits": "There is no silicon channel, gate metal or fixed charge, and the layer was put at the interface by hand. The potentials have no explicit long-range electrostatics. PET-MAD's energies favour large dipoles more than r²SCAN's do, so it probably exaggerates differences between layers. The slab's free faces can set its gap. The melt's height is fixed by an assumed volume for each oxide, which the added thickness mostly repeats.", "note": "This is one small glass. Its step scatters from glass to glass by 0.6 to 1.2 V, depending on the layer, so only the mean of many is a prediction. A state's shares are as the DFT code divides it among the atoms, and another division would give other shares.", "zero_of_the_shifts": "The blank only adds HfO₂ to HfO₂, which should shift nothing, yet its vacuum step lies 0.26 ± 0.05 V from that of the stack with no layer, for an unknown cause. So the zero of these shifts is unsure by about that much, and those from the blank were mostly more negative than the measured ones.", "threshold_shift_of_all_cells_V": {"mean": 0.098, "standard_error": 0.076, "cells": 128, "mean_from_the_stack_with_no_layer": 0.363}, "r2SCAN": {"vacuum_step_hafnia_less_silica_eV": -1.517, "slab_gap_eV": 4.084, "highest_filled_state_shares": {"O": 0.94, "Si": 0.01, "Hf": 0.03, "Al": 0.02, "Sc": 0.01}, "lowest_empty_state_shares": {"O": 0.4, "Si": 0.0, "Hf": 0.59, "Al": 0.0, "Sc": 0.0}, "threshold_shift_V": -0.185, "largest_force_left_eV_per_angstrom": 0.108, "dopants": {"Al": {"effective_coordination_number": 4.03, "oxygen_bond_angstrom": 1.781, "share_of_its_oxygens_on_Si": 0.41, "share_of_its_oxygens_on_Hf": 0.59}, "Sc": {"effective_coordination_number": 4.92, "oxygen_bond_angstrom": 2.099, "share_of_its_oxygens_on_Si": 0.5, "share_of_its_oxygens_on_Hf": 0.5}}, "Si_O_Si_bridges": 41, "oxygens_on_one_Si": 14, "O_O_bonds": 0}, "structure_from_the_learned_potentials": {"cell_angstrom": [10.5, 10.5, 28.0], "elements": "O O O O O Si Si Si Si O Si Si O O O O O O O O Si Si O O Si Si O O O O Si O O Si Si O O Si O O Si Si Si Si O Si O O O O O O Si Si O O O Si O O O O O Si O O O O O Si O O Hf O Hf Hf Hf Hf O O O O O O O O O O O Hf O O O O O O O O O O O O O O Hf Hf Hf O O O O O Hf Hf Hf O O O O O Hf Hf Hf Hf Hf Hf O Hf O Hf Hf O O O O O Hf Hf O O Hf O O O O O Al O Al O Al Sc O O Al O O O Al Sc Al O O O", "tags": "01101001111001001110010101100011110000111111101110000111000000000011100122111121112121122122212112121221121221212121121212212222112211112122211211111111111111111111", "positions_angstrom": [[1.5, 6.109, 8.427], [9.208, 3.568, 12.856], [0.354, 8.753, 12.664], [9.453, 1.032, 5.1], [8.576, 9.289, 11.327], [4.208, 8.184, 6.105], [9.647, 2.476, 5.895], [8.224, 6.772, 13.485], [9.807, 8.234, 11.477], [4.185, 9.358, 10.674], [8.06, 4.705, 9.32], [3.072, 6.487, 8.293], [7.533, 4.379, 7.796], [8.33, 3.381, 10.219], [8.498, 3.562, 5.481], [2.8, 2.696, 7.419], [2.293, 1.544, 9.755], [0.172, 2.578, 10.868], [5.391, 7.029, 11.596], [9.347, 2.106, 7.458], [7.524, 4.675, 6.21], [9.192, 2.783, 11.452], [7.769, 8.031, 7.538], [1.079, 5.027, 13.328], [6.704, 9.218, 7.568], [0.014, 6.691, 8.778], [5.407, 4.286, 12.185], [3.265, 4.152, 5.334], [8.193, 6.123, 5.825], [9.105, 8.671, 5.298], [1.646, 1.979, 11.19], [7.126, 5.658, 13.027], [9.015, 0.569, 9.603], [3.489, 9.075, 15.442], [9.963, 10.041, 5.611], [0.976, 9.902, 5.092], [5.645, 8.907, 6.383], [2.952, 1.328, 8.283], [6.43, 0.391, 10.545], [1.499, 0.762, 12.214], [6.158, 5.593, 11.634], [4.032, 7.728, 11.016], [8.028, 0.237, 10.857], [2.31, 3.922, 13.334], [9.459, 5.527, 9.183], [2.338, 2.895, 5.862], [9.084, 1.642, 16.803], [3.663, 6.797, 9.745], [6.956, 5.508, 10.212], [3.351, 7.867, 7.458], [0.69, 3.065, 5.73], [9.98, 10.101, 7.233], [4.397, 5.188, 5.973], [5.164, 10.232, 9.704], [5.883, 9.029, 8.916], [2.186, 2.764, 14.475], [5.934, 4.643, 5.77], [2.359, 10.478, 5.707], [3.961, 5.355, 7.541], [3.424, 9.337, 5.285], [2.252, 0.192, 7.339], [2.692, 1.472, 5.112], [4.458, 0.77, 8.547], [8.807, 7.499, 6.432], [10.143, 7.243, 7.295], [4.354, 6.725, 5.358], [10.468, 7.781, 10.035], [8.462, 1.372, 11.957], [2.484, 3.209, 11.889], [9.003, 0.622, 8.015], [7.481, 0.161, 7.585], [2.84, 7.587, 12.067], [3.926, 4.998, 22.48], [5.076, 3.247, 22.904], [7.705, 8.548, 18.757], [5.452, 3.205, 17.708], [10.177, 7.014, 16.625], [10.256, 10.401, 16.678], [10.326, 3.257, 22.908], [1.838, 10.328, 19.285], [3.952, 3.326, 19.01], [1.379, 3.287, 19.199], [2.634, 3.255, 22.855], [1.955, 4.504, 17.013], [5.396, 4.998, 21.09], [9.71, 5.133, 17.275], [6.643, 6.776, 19.196], [5.395, 8.5, 21.088], [10.322, 10.256, 22.903], [7.919, 1.422, 18.629], [7.88, 10.254, 22.854], [7.922, 8.504, 20.896], [5.397, 1.502, 21.085], [9.143, 3.205, 18.78], [2.631, 10.252, 22.851], [10.127, 3.391, 15.289], [3.577, 7.579, 14.796], [2.675, 1.507, 20.896], [1.091, 1.405, 17.298], [2.673, 8.506, 20.891], [9.109, 7.086, 18.494], [5.073, 10.25, 22.901], [5.071, 6.748, 22.903], [6.722, 4.899, 17.469], [3.335, 5.764, 15.785], [1.261, 10.257, 21.378], [2.552, 1.665, 18.7], [7.924, 5.003, 20.899], [10.322, 6.753, 22.904], [3.37, 8.887, 17.068], [7.879, 6.757, 22.854], [1.363, 6.638, 15.593], [6.514, 3.251, 21.378], [0.035, 3.256, 17.253], [1.264, 3.257, 21.38], [4.108, 6.153, 17.747], [9.042, 10.148, 18.346], [7.926, 1.506, 20.897], [6.708, 10.281, 19.292], [7.883, 3.254, 22.855], [2.723, 4.961, 18.791], [3.924, 8.5, 22.477], [9.174, 8.503, 22.482], [8.244, 5.119, 18.763], [6.51, 6.75, 21.379], [9.177, 5.003, 22.483], [2.63, 6.755, 22.847], [3.929, 1.5, 22.479], [1.637, 6.676, 19.209], [5.706, 4.249, 14.244], [6.512, 10.252, 21.378], [0.145, 8.506, 21.092], [3.749, 1.628, 17.074], [6.702, 3.108, 19.294], [9.177, 8.665, 15.991], [4.357, 3.918, 16.093], [9.178, 1.506, 22.483], [2.276, 8.516, 18.628], [0.147, 1.509, 21.092], [2.675, 5.0, 20.894], [1.259, 6.754, 21.375], [0.711, 8.66, 17.438], [4.977, 2.099, 14.561], [0.145, 5.004, 21.09], [9.149, 6.908, 12.143], [7.467, 8.059, 13.97], [5.882, 6.481, 17.17], [2.09, 9.525, 14.64], [0.924, 10.302, 13.508], [10.259, 0.43, 14.674], [5.832, 0.859, 15.502], [8.709, 1.951, 14.7], [4.774, 9.988, 15.243], [7.394, 0.171, 15.103], [7.491, 8.933, 15.436], [6.725, 8.113, 16.915], [3.502, 4.905, 13.895], [5.481, 5.98, 15.457], [3.522, 2.421, 15.505], [1.808, 7.39, 13.618], [10.03, 4.58, 14.032], [6.392, 1.537, 17.165], [7.268, 3.276, 14.85], [9.238, 6.1, 14.614]]}, "structure_after_r2SCAN": {"cell_angstrom": [10.5, 10.5, 28.0], "elements": "O O O O O Si Si Si Si O Si Si O O O O O O O O Si Si O O Si Si O O O O Si O O Si Si O O Si O O Si Si Si Si O Si O O O O O O Si Si O O O Si O O O O O Si O O O O O Si O O Hf O Hf Hf Hf Hf O O O O O O O O O O O Hf O O O O O O O O O O O O O O Hf Hf Hf O O O O O Hf Hf Hf O O O O O Hf Hf Hf Hf Hf Hf O Hf O Hf Hf O O O O O Hf Hf O O Hf O O O O O Al O Al O Al Sc O O Al O O O Al Sc Al O O O", "tags": "01101001111001001110010101100011110000111111101110000111000000000011100122111121112121122122212112121221121221212121121212212222112211112122211211111111111111111111", "positions_angstrom": [[1.5, 6.109, 8.427], [9.139, 3.663, 12.692], [0.273, 8.863, 12.509], [9.453, 1.032, 5.1], [8.482, 9.302, 11.229], [4.208, 8.184, 6.105], [9.647, 2.476, 5.895], [8.136, 6.833, 13.304], [9.743, 8.288, 11.353], [4.146, 9.411, 10.629], [8.039, 4.769, 9.284], [3.072, 6.487, 8.293], [7.533, 4.379, 7.796], [8.181, 3.419, 10.163], [8.498, 3.562, 5.481], [2.8, 2.696, 7.419], [2.237, 1.538, 9.697], [0.077, 2.647, 10.691], [5.373, 7.149, 11.553], [9.347, 2.106, 7.458], [7.524, 4.675, 6.21], [9.122, 2.835, 11.326], [7.769, 8.031, 7.538], [0.958, 5.182, 13.078], [6.704, 9.218, 7.568], [0.018, 6.692, 8.762], [5.319, 4.386, 11.924], [3.265, 4.152, 5.334], [8.193, 6.123, 5.825], [9.105, 8.671, 5.298], [1.556, 2.085, 11.049], [7.082, 5.681, 12.847], [9.01, 0.609, 9.6], [3.425, 9.183, 15.19], [9.963, 10.041, 5.611], [0.976, 9.902, 5.092], [5.645, 8.907, 6.383], [2.952, 1.328, 8.283], [6.398, 0.457, 10.524], [1.427, 0.906, 12.104], [6.102, 5.7, 11.465], [4.002, 7.791, 10.953], [7.986, 0.278, 10.82], [2.195, 4.088, 13.062], [9.476, 5.524, 9.187], [2.338, 2.895, 5.862], [8.954, 1.723, 16.533], [3.706, 6.786, 9.721], [6.945, 5.668, 10.078], [3.351, 7.867, 7.458], [0.69, 3.065, 5.73], [9.98, 10.101, 7.233], [4.397, 5.188, 5.973], [5.159, 10.258, 9.686], [5.902, 9.048, 8.929], [2.049, 2.926, 14.186], [5.934, 4.643, 5.77], [2.359, 10.478, 5.707], [3.961, 5.355, 7.541], [3.424, 9.337, 5.285], [2.252, 0.192, 7.339], [2.692, 1.472, 5.112], [4.458, 0.77, 8.547], [8.807, 7.499, 6.432], [10.143, 7.243, 7.295], [4.354, 6.725, 5.358], [10.448, 7.844, 9.946], [8.44, 1.422, 11.909], [2.376, 3.376, 11.624], [9.003, 0.622, 8.015], [7.481, 0.161, 7.585], [2.742, 7.662, 11.909], [3.757, 5.084, 22.13], [4.907, 3.333, 22.555], [7.553, 8.656, 18.413], [5.32, 3.294, 17.369], [10.057, 7.113, 16.39], [10.124, 10.49, 16.426], [10.157, 3.343, 22.559], [1.688, 10.412, 18.948], [3.814, 3.408, 18.668], [1.24, 3.362, 18.864], [2.465, 3.341, 22.506], [1.858, 4.564, 16.69], [5.227, 5.084, 20.741], [9.648, 5.227, 17.053], [6.467, 6.871, 18.841], [5.226, 8.586, 20.738], [10.153, 10.342, 22.554], [7.762, 1.512, 18.304], [7.711, 10.34, 22.504], [7.753, 8.59, 20.547], [5.228, 1.588, 20.736], [8.989, 3.289, 18.495], [2.462, 10.338, 22.501], [10.012, 3.485, 15.056], [3.461, 7.682, 14.566], [2.506, 1.593, 20.546], [0.974, 1.492, 16.981], [2.504, 8.592, 20.542], [8.951, 7.182, 18.214], [4.904, 10.336, 22.551], [4.902, 6.834, 22.554], [6.614, 4.98, 17.139], [3.233, 5.849, 15.499], [1.092, 10.343, 21.028], [2.431, 1.739, 18.357], [7.755, 5.089, 20.549], [10.153, 6.839, 22.555], [3.308, 9.022, 16.816], [7.71, 6.843, 22.504], [1.255, 6.728, 15.359], [6.346, 3.337, 21.029], [-0.095, 3.33, 16.999], [1.095, 3.343, 21.03], [3.988, 6.225, 17.458], [8.9, 10.244, 18.09], [7.757, 1.592, 20.548], [6.526, 10.368, 18.946], [7.714, 3.34, 22.506], [2.582, 5.043, 18.461], [3.755, 8.586, 22.127], [9.005, 8.589, 22.132], [8.112, 5.196, 18.444], [6.341, 6.836, 21.03], [9.008, 5.089, 22.133], [2.461, 6.841, 22.497], [3.76, 1.586, 22.13], [1.478, 6.758, 18.852], [5.595, 4.315, 13.982], [6.343, 10.338, 21.029], [-0.024, 8.592, 20.742], [3.619, 1.708, 16.731], [6.544, 3.198, 18.957], [9.018, 8.76, 15.759], [4.247, 3.992, 15.751], [9.009, 1.592, 22.133], [2.164, 8.602, 18.32], [-0.022, 1.595, 20.742], [2.506, 5.086, 20.544], [1.09, 6.84, 21.026], [0.603, 8.764, 17.142], [4.82, 2.167, 14.209], [-0.024, 5.09, 20.74], [9.122, 6.947, 12.01], [7.353, 8.124, 13.714], [5.764, 6.572, 16.895], [2.021, 9.664, 14.439], [0.838, 10.402, 13.334], [10.143, 0.513, 14.447], [5.733, 0.972, 15.15], [8.614, 2.041, 14.413], [4.728, 10.052, 14.934], [7.298, 0.276, 14.783], [7.349, 9.044, 15.146], [6.567, 8.212, 16.595], [3.399, 5.052, 13.593], [5.366, 6.063, 15.18], [3.387, 2.501, 15.172], [1.673, 7.488, 13.427], [9.953, 4.699, 13.841], [6.258, 1.632, 16.827], [7.116, 3.299, 14.612], [9.128, 6.188, 14.46]]}, "run_times": ["melt and quench of 2 cells with the learned potential PET-MAD, 64 runs (164 atoms): 2,439 to 7,395 s each on 4 vCPUs (AMD EPYC, Intel Xeon).", "r²SCAN relaxation, 128 runs (164 atoms): 96 to 941 s each on 16 vCPUs (AMD EPYC, Intel Xeon).", "HSE06 single point, 4 runs (164 atoms): 360 to 808 s each on 16 vCPUs (AMD EPYC, Intel Xeon)."]}